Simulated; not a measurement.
{"formula": "La4SnSbO", "space_group": "Cmcm", "property": "electric field gradients and quadrupole couplings", "method": {"name": "r²SCAN+rVV10", "program": "dft", "known_error": "In our tests on 74 crystals, none a known magnet or with a U, 83 quadrupole couplings lay typically 10% from the measured ones, but small ones can be far off, and in four salts with nearly degenerate d orbitals Fe's Mössbauer splittings were mostly 1.6 to 3 times too large."}, "notes": ["The gradients are for atoms at rest. Vzz is the tensor's principal value of largest size. A coupling is the size of eQVzz/h, for the isotope's tabulated quadrupole moment Q (Stone, IAEA, INDC(NDS)-0833, 2021). A site's number counts its element's sites in the structure's order.", "Spin–orbit coupling is left out, which can move the gradients at and beside Sn and Sb. In our tests it moved some heavy elements' by next to nothing, and Bi's in Bi₂Se₃ by over half.", "The gradients are those of the magnetic state, whose order, uneven filling of the orbitals or slight distortion can give a site a gradient or an asymmetry that the structure's symmetry forbids. Where it makes a site's atoms differ, the largest is given. An NQR line leaves out the hyperfine field of that order, which would split it.", "The remaining notes are on the crystal's structure and ground state.", "r²SCAN+rVV10 can give a metal moments that are too large, or that the real one lacks, and can choose the wrong order."], "caution": "Some of these results are doubtful; see the notes after them.", "values": {"sites": {"La1": {"Vzz_1e21_V_per_m2": 3.34, "asymmetry": 0.4, "isotope": "139La", "quadrupole_coupling_size_MHz": 16.6, "highest_NQR_line_MHz": 3.5}, "La2": {"Vzz_1e21_V_per_m2": -9.7, "asymmetry": 0.56, "isotope": "139La", "quadrupole_coupling_size_MHz": 48.3, "highest_NQR_line_MHz": 10.0}, "La3": {"Vzz_1e21_V_per_m2": -17.9, "asymmetry": 0.72, "isotope": "139La", "quadrupole_coupling_size_MHz": 89.3, "highest_NQR_line_MHz": 18.1}, "Sn": {"Vzz_1e21_V_per_m2": 2.81, "asymmetry": 0.52}, "Sb": {"Vzz_1e21_V_per_m2": -4.89, "asymmetry": 0.49, "Vzz_axis": "along c (towards a neighbouring La)", "isotope": "121Sb", "quadrupole_coupling_size_MHz": 64.2, "highest_NQR_line_MHz": 18.5}, "O": {"Vzz_1e21_V_per_m2": 0.27, "asymmetry": 0.47, "isotope": "17O", "quadrupole_coupling_size_MHz": 0.165, "highest_NQR_line_MHz": 0.047}}}, "structure": {"cell": {"a": 6.715, "b": 18.248, "c": 6.665}, "sites": [["La", "4c", 0, 0.0666, 0.25], ["La", "4c", 0, 0.423, 0.25], ["La", "8d", 0.25, 0.25, 0], ["Sn", "4c", 0, 0.8864, 0.25], ["Sb", "4c", 0, 0.6125, 0.25], ["O", "4c", 0, 0.2928, 0.25]], "relaxed_in": "r²SCAN+rVV10", "starting_structure": "a calculated one from the Alexandria database"}, "ground_state": {"method": "r²SCAN+rVV10", "program": "dft", "energy_above_hull_meV_per_atom": 41, "magnetic_order": "ferromagnetic"}, "notes_on_the_results": {"notes": ["By Löwdin's projections, Sb's p orbital along the axis of Vzz holds 1.30 electrons, and the two across it 1.28 each on average. These counts move charge from anions to cations, so they compare only between sites with like neighbours, and to about 0.03 electron. In our tests an imbalance of under 0.2 electron followed the gradient poorly.", "At La1, La2, La3, Sn and O, a coarser mesh of k-points may change the gradient by up to a quarter, or by 0.04 × 10²¹ V/m² where it is small."]}, "run_times": {"this_property": ["r²SCAN+rVV10 single point with electric field gradients, 2 runs (14 atoms, spin-polarised): 84 s (216 k-points) and 2.1 min (480 k-points) on 16 vCPUs (AMD EPYC).", "r²SCAN+rVV10 single point (14 atoms, 240 k-points, spin-polarised): 2.0 min on 16 vCPUs (AMD EPYC).", "Together these used 88 vCPU-minutes."]}}